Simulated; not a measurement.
{"formula": "CdCr2S4", "space_group": "Fd-3m", "property": "the gap and the moments in a hybrid functional", "method": {"name": "a hybrid functional, starting from the crystal as relaxed in r²SCAN", "program": "dft", "settings": {"hybrid": "PBE0"}, "run_in": "PBE0", "as_run": ["The DFT code calculated the crystal as relaxed in r²SCAN, with no atom moved and in its magnetic order, in PBE0, which has 25% exact exchange at every range, with the rest of exchange and correlation from PBE."], "in_general": "Bands and any moments are made self-consistent in the hybrid from the ground state's magnetic order, with atoms held and without spin–orbit coupling. The less a crystal screens, the more exact exchange it needs. In our tests against 125 nonmagnetic solids' measured gaps, HSE06 was mostly nearer where PBE0 gave under 5 eV, which averaged 0.5 too wide. PBE0 was nearer above. Beyond 6.5 eV both fell short. The DFT code gives the levels and the moments, and our own scripts find the band edges among them."}, "notes": ["The DFT code calculated the crystal as relaxed in r²SCAN, with no atom moved and in its magnetic order, in PBE0, which has 25% exact exchange at every range, with the rest of exchange and correlation from PBE."], "structure": {"origin_choice": 2, "cell": {"a": 10.284}, "sites": [["Cd", "8a", 0.125, 0.125, 0.125], ["Cr", "16d", 0.5, 0.5, 0.5], ["S", "32e", 0.2652, 0.2652, 0.2652]], "relaxed_in": "r²SCAN", "starting_structure": "a measured one from the Crystallography Open Database"}, "values": {"band_gap_by_PBE0_in_eV": 2.67}, "notes_on_the_results": {"notes": ["Band gap (PBE0): 2.67 eV, from the top of the valence bands at Γ in the majority spin to the bottom of the conduction bands at Γ in the other. The least direct gap within one spin is 2.83 eV, at Γ. r²SCAN's own gap is 1.31 eV, from a point near k = (0.33, 0.33, 0) to Γ, and its least direct gap within one spin is 1.43 eV. Here k is in the reciprocal axes of the conventional cell.", "Moments in PBE0: Cr 2.87 (2.81 before) μB, with a net moment of 6.00 μB per formula unit."]}, "run_times": {"this_calculation": ["PBE0 single point with band energies (14 atoms, 3×3×3 k-mesh, bands at 5 k-points, spin-polarised): 98 s on 16 vCPUs (Intel Xeon)."]}}